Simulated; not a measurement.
{"material": "amorphous La₂Si₂O₇", "defect": "Gd in place of La", "method": "These results are calculated by density functional theory, in the hybrid HSE06 unless a key names another functional. The film is modelled by 6 periodic cells, with no surface, which were chosen from 8 for a low energy, a wide gap and few dangling bonds. First the learned potential PET-MAD-S 1.6 quenched them from the melt at about 70 K/ps, with springs to keep hot anions from pairing. r²SCAN then aged each by keeping whichever of over 100 local disturbances lowered it, and r²SCAN+rVV10 relaxed it to zero stress. Plain r²SCAN then relaxed its atoms once more. Each site is a random La atom of a cell. The film only relaxes about the defect, and isn't melted or annealed with it, so an impurity that was there during growth may be bonded otherwise. Our plane-wave PAW DFT code relaxed each charge at fixed volume and spin, first in r²SCAN (500 eV) from distorted starts and from the neighbouring charges' structures, and then in HSE06 (450 eV) from the best of those, at Γ. Spin–orbit coupling and zero-point motion are left out. Charged cells have Kumagai and Oba's correction, and vertical levels that of Gake et al., both in our own code, with the film's dielectric constants from perturbation theory in r²SCAN, at Γ in one to three of its cells.", "known_error": "In our tests, mostly on vacancies, H and main-group guests in oxides and nitrides, a site's thermodynamic level in HSE06 moved by 0.05 eV in VASP at the same structures (root mean square), by 0.2 in a cell four times as large, and by 0.2 with 60% more starts, which moved a mean of six sites by 0.1. Most hardly moved, and a few by 1 eV or more. Those starts moved HSE06's vertical levels by 0.4 eV, and formation energies in both HSE06 and r²SCAN by 0.2, apart from two sites in Si₃N₄. Where we compared them, HSE06's gaps of such cells lay from about 1.5 eV under measured ones (SiO₂ and AlN) to about 1 over (Nb₂O₅), so whether a level near an edge is in a real film's gap isn't settled.", "check_against_measurements": "In HSE06, eleven vertical levels in amorphous oxides were 0.9 eV from measured absorption, photoemission and detrapping energies (root mean square), which misses our bar of 0.6, though an absorption also has the attraction that these leave out. The error in a change was 1.2 eV, against 2.1 for predicting none. HSE06's thermodynamic levels in two silicate glasses failed against redox potentials in melts: under 80% of pairs were in order, and changes were worse than predicting none. A melt compensates each charge and these cells don't, and the errors follow the defect's charge, by about 1 eV for each unit.", "warnings": ["Where a relaxed state has an unpaired hole on the film's anions, its spin was only tried parallel to the 4f shell's."], "definitions": "A level is the Fermi level at which two relaxed charges are equal in energy, whatever barrier lies between them. A vertical level keeps the atoms of its first charge, and has no attraction between electron and hole. Each method's edges are its own highest filled and lowest empty levels of the same cell with nothing added. They can be tail states, and they and the film's own traps can lie on the miscoordinated atoms that a fast quench leaves. U is the level at which a charge gains an electron less that at which it loses one. It is given only at sites where every carrier is on or beside the defect, and the spin on the Gd changes in both steps with no bond between anions made or broken, so its mean needn't be the difference of the mean levels. A carrier counts as spread if under about half of it lies in a sphere of 15 atoms' volume. So small a cell can't hold a shallow, hydrogen-like state. A state with no unpaired electron is spin-restricted. Each method has its own state of each charge, which is the lowest that it found, except that one with a spread carrier has to be 0.7 eV lower to count, and one with a carrier trapped elsewhere 0.5 eV. Charges that weren't tried can be lower, as the film itself can trap further carriers. A bond is any contact within 0.45 Å of the covalent radii's sum that no third atom bridges at over 80°. Formation energies have the Fermi level at the method's own valence edge, and exchange atoms with hcp Gd and double hcp La. They leave out what the glass itself gained, where undoing the defect shows a gain. If the Gd held all the change, its formal valence would be the charge plus 3. An atom's spin or share is that in its Voronoi cell.", "charges_tried": ["+1", "0", "−1"], "site": "3 of 6", "place_angstrom": [0.97, 10.53, 6.26], "bonds_of_the_La_that_was_there_in_r2scan": "O at 2.27, O at 2.37, O at 2.44, O at 2.46, O at 2.53, O at 2.75 Å", "the_host_cells_atoms_by_number_of_bonds_in_r2scan": {"La": {"6": 5, "7": 5, "8": 8, "9": 2}, "O": {"2": 6, "3": 41, "4": 23}, "Si": {"4": 20}}, "structure_before_relaxing_made_from_the_r2scan_host": {"lattice_angstrom": [[11.81, 0.289, 0.08], [0.31, 12.136, 0.123], [0.08, 0.119, 11.095]], "positions_angstrom": {"La1": [2.9, 0.61, 9.01], "La2": [9.07, 11.28, 7.89], "La3": [2.31, 6.81, 6.13], "La4": [4.66, 9.2, 4.37], "La5": [11.25, 7.56, 8.66], "La6": [0.6, 5.82, 1.47], "La7": [6.81, 10.69, 10.8], "La8": [9.57, 10.45, 2.65], "La9": [7.9, 5.48, 3.85], "La10": [8.56, 6.99, 11.6], "La11": [9.14, 1.71, 4.58], "La12": [5.06, 5.18, 8.79], "La13": [9.19, 1.2, 11.03], "La14": [0.87, 11.96, 1.95], "La15": [0.75, 3.51, 7.18], "La16": [2.43, 9.13, 9.3], "La17": [5.68, 0.38, 2.59], "La18": [8.43, 3.97, 7.58], "La19": [3.41, 3.12, 1.04], "O20": [3.61, 7.03, 4.22], "O21": [7.1, 0.71, 9.63], "O22": [8.94, 7.86, 9.38], "O23": [3.94, 8.6, 0.26], "O24": [1.64, 11.87, 4.22], "O25": [6.65, 7.6, 4.76], "O26": [5.0, 1.09, 6.69], "O27": [6.82, 0.6, 4.6], "O28": [8.92, 9.14, 4.76], "O29": [3.34, 6.92, 8.65], "O30": [2.51, 10.79, 0.04], "O31": [4.67, 9.29, 6.69], "O32": [6.91, 8.97, 8.21], "O33": [2.03, 9.01, 4.79], "O34": [6.86, 9.89, 3.4], "O35": [3.17, 5.23, 2.19], "O36": [11.98, 10.16, 3.12], "O37": [2.94, 4.69, 10.07], "O38": [4.77, 1.83, 10.42], "O39": [10.56, 5.8, 10.9], "O40": [9.24, 3.58, 9.91], "O41": [4.37, 11.6, 4.32], "O42": [10.91, 11.25, 0.69], "O43": [5.34, 5.19, 3.84], "O44": [10.7, 5.78, 3.21], "O45": [1.29, 7.5, 2.7], "O46": [10.44, 9.49, 6.88], "O47": [10.03, 0.85, 8.82], "O48": [5.5, 2.84, 2.14], "O49": [9.65, 4.89, 5.37], "O50": [5.05, 7.22, 2.17], "O51": [1.03, 3.55, 1.19], "O52": [6.73, 11.1, 6.85], "O53": [10.39, 2.67, 6.82], "O54": [5.1, 10.7, 8.98], "O55": [7.32, 4.92, 1.54], "O56": [7.09, 2.51, 0.25], "O57": [8.72, 7.52, 6.82], "O58": [2.34, 10.97, 8.01], "O59": [1.3, 5.56, 8.09], "O60": [6.45, 3.23, 8.85], "O61": [10.83, 12.27, 6.54], "O62": [1.3, 6.91, 10.31], "O63": [0.58, 4.98, 5.29], "O64": [9.18, 10.7, 10.1], "O65": [11.88, 3.7, 9.9], "O66": [11.14, 1.9, 0.81], "O67": [4.91, 10.83, 1.3], "O68": [2.7, 1.45, 5.34], "O69": [0.65, 1.19, 7.76], "O70": [4.4, 5.44, 6.44], "O71": [7.17, 6.17, 8.38], "O72": [11.66, 9.65, 9.78], "O73": [9.96, 8.83, 0.77], "O74": [7.87, 11.76, 1.43], "O75": [10.86, 7.32, 5.41], "O76": [6.65, 8.42, 11.42], "O77": [1.23, 8.38, 7.42], "O78": [2.95, 1.18, 2.58], "O79": [3.14, 2.72, 7.54], "O80": [4.57, 3.16, 5.2], "O81": [2.78, 9.71, 2.43], "O82": [7.78, 1.22, 6.79], "O83": [5.24, 6.3, 10.8], "O84": [10.06, 0.36, 3.17], "O85": [8.05, 2.83, 2.81], "O86": [6.83, 4.41, 5.77], "O87": [8.32, 7.65, 2.77], "O88": [1.84, 1.67, 10.84], "O89": [10.46, 5.19, 8.32], "Si90": [5.71, 10.0, 7.66], "Si91": [2.77, 0.45, 4.03], "Si92": [7.58, 8.55, 3.9], "Si93": [3.86, 2.16, 6.22], "Si94": [6.98, 3.34, 1.68], "Si95": [10.54, 10.11, 10.84], "Si96": [2.23, 5.96, 9.38], "Si97": [3.55, 10.04, 1.01], "Si98": [6.31, 2.08, 9.98], "Si99": [10.89, 1.29, 7.54], "Si100": [7.85, 7.6, 8.21], "Si101": [5.18, 7.51, 0.56], "Si102": [0.5, 2.51, 0.08], "Si103": [10.47, 4.58, 9.84], "Si104": [1.49, 8.96, 3.25], "Si105": [4.2, 6.11, 3.05], "Si106": [10.94, 5.74, 4.8], "Si107": [9.76, 8.39, 5.94], "Si108": [5.27, 4.61, 5.38], "Si109": [6.45, 0.54, 6.17], "Gd110": [0.97, 10.53, 6.26]}}, "gap_in_hse06_ev": 5.94, "gap_in_r2scan_ev": 4.68, "levels": [{"charges": "+1/0", "above_valence_edge_in_hse06_ev": 1.0, "below_conduction_edge_in_hse06_ev": 4.94, "above_valence_edge_in_r2scan_ev": 0.29, "notes_on_hse06": ["Here the spin changes on the atoms beside the Gd, and hardly on the Gd itself."]}, {"charges": "0/−1", "above_valence_edge_in_hse06_ev": 5.24, "below_conduction_edge_in_hse06_ev": 0.69, "above_valence_edge_in_r2scan_ev": 4.33, "notes_on_hse06": ["Here a carrier lies mainly on the film's atoms beyond the defect's first neighbours at charge −1, in a trap that the film has anyway or that the defect made."]}], "vertical_levels": [{"from_charge": "+1", "to_charge": "0", "above_valence_edge_in_hse06_ev": 2.86, "below_conduction_edge_in_hse06_ev": 3.08}], "states_in_hse06": [{"charge": "+1", "unpaired_electrons": 8, "carriers": "on or beside the defect", "lowest_of_the_charges_tried_at_fermi_levels": "below 1.00 eV", "formation_energy_in_r2scan_ev": -0.07, "correction_included_in_hse06_ev": 0.11, "bonds_of_the_added_Gd": "O at 2.25, O at 2.30, O at 2.35, O at 2.36, O at 2.36, O at 2.50, O at 2.92 Å", "atoms_with_most_spin": [{"atom": "Gd110", "spin": 6.98}, {"atom": "O58", "spin": 0.85, "from_the_added_atom_angstrom": 2.4, "bonds": "Gd at 2.36, La at 2.53, La at 2.53 Å"}, {"atom": "O69", "spin": 0.12, "from_the_added_atom_angstrom": 3.6, "bonds": "Si at 1.62, La at 2.46, La at 2.57 Å"}], "other_minima": [{"uncorrected_energy_over_this_in_hse06_ev": 0.27, "unpaired_electrons": 8, "carriers": "some trapped elsewhere in the film"}, {"uncorrected_energy_over_this_in_hse06_ev": 0.29, "unpaired_electrons": 8}], "unpaired_electrons_tried_in_either_method": [8], "starts": {"HSE06": 4, "r²SCAN": 9}, "largest_force_ev_per_angstrom": 0.038, "relaxed_positions_of_atoms_that_moved_over_0.15_angstrom": {"La1": [3.03, 0.67, 9.09], "La10": [8.39, 6.98, 11.51], "La14": [0.78, 11.98, 2.1], "La16": [2.24, 9.13, 9.33], "O24": [1.64, 11.79, 4.37], "O28": [8.96, 8.98, 4.59], "O30": [2.51, 10.84, -0.12], "O36": [11.92, 10.15, 3.28], "O45": [1.3, 7.59, 2.45], "O46": [10.46, 9.5, 6.68], "O49": [9.67, 4.72, 5.36], "O53": [10.56, 2.59, 6.89], "O58": [2.19, 11.1, 7.75], "O61": [11.02, 12.18, 6.58], "O69": [0.79, 1.09, 7.92], "O75": [10.82, 7.18, 5.52], "O78": [2.78, 1.13, 2.61], "O81": [2.66, 9.86, 2.34], "O87": [8.2, 7.48, 2.69], "O88": [1.94, 1.79, 10.78], "Si99": [11.04, 1.19, 7.59], "Gd110": [0.81, 10.31, 6.0]}}, {"charge": "0", "unpaired_electrons": 7, "carriers": "on or beside the defect", "lowest_of_the_charges_tried_at_fermi_levels": "above 1.00 eV and below 5.24 eV", "formation_energy_in_r2scan_ev": 0.22, "bonds_of_the_added_Gd": "O at 2.19, O at 2.28, O at 2.32, O at 2.35, O at 2.44, O at 2.57 Å", "atoms_with_most_spin": [{"atom": "Gd110", "spin": 6.99}], "unpaired_electrons_tried_in_either_method": [7], "starts": {"HSE06": 1, "r²SCAN": 11}, "largest_force_ev_per_angstrom": 0.024, "relaxed_positions_of_atoms_that_moved_over_0.15_angstrom": {"O24": [1.64, 11.76, 4.34], "O46": [10.52, 9.53, 6.75], "O61": [11.05, 12.21, 6.61], "O69": [0.68, 1.28, 7.94], "O76": [6.64, 8.56, 11.52], "O78": [2.81, 1.11, 2.62], "O83": [5.4, 6.44, 10.76]}}, {"charge": "−1", "unpaired_electrons": 8, "carriers": "some trapped elsewhere in the film", "lowest_of_the_charges_tried_at_fermi_levels": "above 5.24 eV", "formation_energy_in_r2scan_ev": 4.55, "correction_included_in_hse06_ev": 0.13, "bonds_of_the_added_Gd": "O at 2.20, O at 2.28, O at 2.31, O at 2.35, O at 2.44, O at 2.54 Å", "atoms_with_most_spin": [{"atom": "Gd110", "spin": 6.99}, {"atom": "La11", "spin": 0.35, "from_the_added_atom_angstrom": 4.7, "bonds": "O at 2.19, O at 2.45, O at 2.58, O at 2.61, O at 2.85, O at 2.88 Å"}, {"atom": "La8", "spin": 0.13, "from_the_added_atom_angstrom": 4.9, "bonds": "O at 2.32, O at 2.46, O at 2.50, O at 2.51, O at 2.53, O at 2.54, O at 2.77 Å"}], "unpaired_electrons_tried_in_either_method": [8], "starts": {"HSE06": 2, "r²SCAN": 11}, "largest_force_ev_per_angstrom": 0.02, "relaxed_positions_of_atoms_that_moved_over_0.15_angstrom": {"La9": [8.0, 5.28, 3.83], "La10": [8.41, 6.97, 11.55], "La11": [9.13, 1.5, 4.6], "O27": [6.65, 0.72, 4.62], "O28": [9.04, 8.91, 4.58], "O34": [6.94, 9.77, 3.36], "O46": [10.53, 9.57, 6.7], "O49": [9.7, 4.96, 5.5], "O61": [11.1, 12.24, 6.62], "O66": [11.2, 1.85, 0.68], "O69": [0.69, 1.3, 7.98], "O73": [9.77, 8.85, 0.81], "O75": [11.01, 7.3, 5.49], "O76": [6.62, 8.56, 11.49], "O83": [5.4, 6.42, 10.77], "O84": [10.19, 0.45, 2.99], "O87": [8.2, 7.38, 2.73], "Si92": [7.6, 8.39, 3.85]}}]}